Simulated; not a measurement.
{"formula": "LaYPd2", "space_group": "Amm2", "property": "optical response and colour of a metal", "method": {"name": "r²SCAN", "program": "dft", "known_error": "In our tests on 21 metals, its reflectance near 633 nm missed the measured one by 4 percentage points in the median, but by 19 to 28 in copper, TiN and AuAl₂, and in an earlier test by 38 in VN."}, "notes": ["The spectrum is that of independent particles, without local fields or spin–orbit coupling. The free electrons' damping isn't calculated, but taken as 0.1 eV. The transitions between bands are smeared by 0.1 eV, and their lifetimes, which would smooth peaks and dips, are left out.", "A reflectance is a flat surface's at normal incidence, and the colour is that of its mirror reflection in daylight. They and ε are means over polarisations. The film is free-standing and has that mean ε, and the sunlight is AM1.5G. The sphere is far smaller than the wavelength, and a value for a range is a mean over photon energy.", "r²SCAN misplaces the f levels of La, so the transitions from or to them are unreliable.", "The lowest plasmon is taken as the first energy at which ε₁ rises through zero with an ε₂ under 2, or under 5 if that zero is sharp. The strongest peak of energy loss can lie far higher. Over 8 eV ε₁ often grazes zero, so the plasmon can be many eV wide, and another zero could have counted. Its energy hasn't been tested against measurement."], "caution": "The crystal's structure or ground state is in some doubt; see the notes after the results.", "structure": {"cell": {"a": 4.64, "b": 3.836, "c": 10.759}, "sites": [["La", "2a", 0, 0, 0], ["Y", "2b", 0.5, 0, 0.2719], ["Pd", "2a", 0, 0, 0.726], ["Pd", "2b", 0.5, 0, 0.5544]], "relaxed_in": "r²SCAN", "starting_structure": "a calculated one from the Open Quantum Materials Database"}, "values": {"unscreened_plasma_energy_of_free_electrons_eV": 4.2, "least_unscreened_plasma_energy_over_polarisations_eV": 3.4, "polarisation_of_plasmon_and_onset": "along a", "lowest_plasmon_eV": 11.06, "interband_onset_eV": null, "reflectance_percent": {"450 nm": 43, "550 nm": 49, "633 nm": 51, "650 nm": 50}, "permittivity_at_633_nm": {"ε1": 1.1, "ε2": 17}, "interband_ε2": {"0.5 eV": 58, "0.75 eV": 43, "1 eV": 22, "1.25 eV": 13, "1.5 eV": 14, "2 eV": 16, "3 eV": 10, "5 eV": 8.1}, "colour_CIELAB": {"L*": 75, "a*": 1, "b*": 7, "C*": 7}, "sunlight_absorbed_by_an_opaque_piece_percent": 45, "daylight_through_a_10_nm_film_percent": 32, "width_of_hyperbolic_range_eV": 0.0, "absorption_of_a_small_sphere_in_water_um2_per_um3": {"400 to 700 nm": 20, "700 to 1350 nm": 8.1}, "mean_interband_ε2_from_800_to_2500_nm": 28}, "ground_state": {"method": "r²SCAN", "program": "dft", "energy_above_hull_meV_per_atom": 11, "magnetic_order": "none"}, "notes_on_the_results": {"notes": ["The free electrons' plasma energy is 4.20 eV (4.7 along a, 4.4 along b and 3.4 along c). The plasmon is given for light polarised along a, where the crystal conducts best. That polarisation's ε₁ first rises through zero at 2.38 eV, but with an ε₂ of 8.3 that is too damped to count as a plasmon. The lowest zero that is sharp, or has little loss, is the plasmon at 11.06 eV.", "Up to 8 eV, the mean ε₂ of the transitions between bands has local peaks of 60 at 0.4 eV and 16 at 2.0 eV. For light polarised along a, the ε₂ of the transitions between bands is already over 1 at 0.3 eV, the lowest energy that is looked at, so no onset is given. A clear window, in which it stays under 1 just above the plasmon, is looked for only where the plasmon lies under 5 eV.", "At 633 nm, by axis, ε is −2.6 + 12i along a, 0.99 + 17i along b and 4.8 + 21i along c.", "The absorption of a small sphere of it in water has no strong, clear peak between 0.5 and 5 eV, but rises to 63 μm² per μm³ by 5 eV. The sphere's plasmon needs ε₁ near −3.5 and a small ε₂.", "From 1.34 eV to 2.09 eV, ε₁ is negative for one polarisation and positive for another, and that is the widest of several such stretches. But to count as hyperbolic it has to be larger in size than ε₂ in both, and no such range is 0.05 eV wide. Within that stretch it comes nearest at 1.51 eV, where ε is −3.9 + 13i along a, −1.6 + 15i along b and 4.6 + 15i along c.", "The remaining notes are on the crystal's structure and ground state.", "Another structure of this formula, one built by analogy with a form of LaThPd₂, in space group P2_1/m, lies 5 meV per atom below the crystal."]}, "run_times": {"this_property": ["r²SCAN single point with independent-particle optics (4 atoms, 576 k-points, 86 bands, k·p interpolation between the k-points): 80 s on 4 vCPUs (AMD EPYC)."]}}